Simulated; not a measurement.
{"material": "amorphous Si₃₈Ge₂₈Te₃₄", "family": "selector and phase-change alloys", "design": {"base": "Te", "second": "Ge", "second_percent": 28, "third": "Si", "third_percent": 38, "fourth": null, "fourth_percent": 0}, "nominal_atomic_percent": {"Ge": 28.0, "Si": 38.0, "Te": 34.0}, "method": "One cell of this glass, which learned potentials quenched from the melt and DFT then relaxed. One cell's values scatter about the glass's. The melts were cooled under a load, which was chosen to bring six trial glasses near their measured densities. So fast a quench leaves more disorder than a real glass has, and the composition may really crystallise or unmix. VASP then calculated the cells in r²SCAN+rVV10 at one k-point, without spin. A cell counts as relaxed if no force is over 0.15 eV/Å. A learned potential proposes how the ions follow a strain or a field, and directions in which it slides are pinned. That can leave one cell's modulus a fifth too high. The moduli are Voigt's averages, an upper bound. Neighbours are counted within 0.4 Å of the sum of their covalent radii but not across four-membered rings, and their means are over the atoms. The mean bond length averages each kind of bond's median. The formation energy is from the elements' crystals and molecules, whose runs had their own cutoff and k-meshes, with no correction. The electrons' responses are plain r²SCAN's. The spectrum is of independent electrons on a finer mesh, with the empty bands raised by HSE06's shift. Tauc's line is fitted where α is 100,000 to 400,000 per cm. The index is at 1550 nm, from that spectrum alone. The index leaves out the defects' absorption, below the Tauc gap or under 0.25 eV in r²SCAN. A nearly gapless cell's index can be a fifth from the others'.", "check_against_measurements": {"summary": "Against measurements on chalcogenide films and glasses, this method's mean error, and its root-mean-square error in a change, were: density 3% low and 4% (32 cases, and 1 with no value); Young's modulus 14% low and 20% (32 cases); index 7% high and 11% (18 cases); dielectric constant κ 4% high and 24% (8 cases, and 2 with no value); Tauc gap 22% low and 29% (27 cases). Over amorphous materials of all sorts, they were 1% high and 2% for 50 bond lengths, and 1% high and 13% for 53 coordination numbers. Between like materials the Tauc gap did no better than predicting no change. There were too few cases to judge dielectric constant κ. No formation energy or thermal conductivity was compared.", "properties": {"density": {"bar": "met", "least_change_taken_as_resolved": "10%"}, "Young's modulus": {"bar": "missed, with an error in a change of 20%, against a bar of 13% and 44% for predicting no change", "least_change_taken_as_resolved": "22%"}, "refractive index": {"bar": "missed, with an error in a change of 11%, against a bar of 3.5% and 22% for predicting no change", "least_change_taken_as_resolved": "13%"}, "mean bond length": {"bar": "missed, with an error in a change of 2.7% among films, against a bar of 2% and 22% for predicting no change", "least_change_taken_as_resolved": "4%"}, "mean coordination number": {"bar": "missed, with an error in a change of 13% (15% among films), against a bar of 10% and 69% for predicting no change", "least_change_taken_as_resolved": "17%"}}, "failed": {"Tauc gap, between like materials": "an error in a change of 29%, against a bar of 9% and 24% for predicting no change"}}, "atoms_in_the_cell": {"Ge": 28, "Si": 38, "Te": 34}, "density_g_per_cm3": 4.38, "youngs_modulus_gpa": 40.377, "mean_coordination": 3.34, "mean_bond_length_angstrom": 2.494, "formation_energy_ev_per_atom": 0.109, "bulk_modulus_gpa": 27.718, "shear_modulus_gpa": 16.058, "failures": [], "structure_from_the_learned_potential": {"cubic_cell_side_angstrom": 14.185, "positions_angstrom": {"Ge": [[4.512, 7.762, 12.099], [3.963, 11.745, 0.387], [11.763, 1.534, 4.157], [11.044, 8.728, 7.897], [12.588, 1.28, 10.903], [5.816, 13.382, 8.204], [1.46, 3.826, 9.558], [11.902, 10.733, 6.667], [10.019, 13.874, 4.26], [5.988, 12.736, 1.328], [13.602, 3.54, 11.158], [1.621, 0.418, 12.972], [4.758, 12.406, 4.554], [3.701, 12.203, 8.191], [7.746, 11.268, 2.34], [11.918, 9.859, 4.36], [8.044, 9.864, 4.391], [10.365, 0.024, 7.888], [14.071, 11.408, 7.64], [11.792, 11.163, 2.238], [5.976, 8.55, 4.19], [9.971, 6.787, 2.474], [7.387, 12.329, 9.728], [4.425, 7.86, 0.549], [6.652, 12.865, 6.006], [8.721, 7.665, 11.325], [2.166, 13.528, 9.514], [2.462, 2.705, 13.795]], "Si": [[5.031, 14.162, 2.97], [8.322, 11.242, 6.344], [7.257, 13.59, 13.672], [1.704, 1.54, 8.571], [1.256, 6.274, 13.743], [7.865, 10.32, 8.442], [9.753, 12.505, 2.344], [5.375, 1.41, 8.777], [6.1, 8.768, 8.18], [13.848, 13.615, 11.878], [0.192, 12.306, 9.958], [7.914, 0.48, 5.113], [8.783, 1.61, 6.973], [4.075, 9.879, 8.759], [9.574, 13.352, 9.952], [11.631, 4.968, 11.315], [2.19, 13.333, 0.73], [2.422, 8.854, 7.472], [11.634, 3.734, 7.871], [12.937, 7.511, 8.743], [7.905, 9.319, 0.98], [12.244, 1.462, 8.473], [6.44, 7.663, 1.943], [3.323, 13.806, 11.53], [3.406, 9.779, 1.643], [9.577, 9.352, 9.666], [6.682, 12.005, 12.001], [4.35, 11.815, 12.198], [1.046, 9.778, 1.744], [4.218, 10.132, 3.848], [9.978, 8.348, 4.316], [2.399, 9.996, 5.397], [0.36, 12.053, 1.368], [0.409, 9.21, 8.576], [5.576, 7.387, 6.261], [10.322, 12.485, 6.225], [3.651, 9.862, 11.085], [4.747, 1.374, 11.062]], "Te": [[12.853, 12.037, 13.653], [7.757, 5.513, 1.959], [10.886, 2.781, 1.898], [13.557, 5.39, 7.4], [10.774, 11.292, 10.854], [11.995, 5.17, 2.756], [1.022, 10.017, 10.998], [0.012, 3.988, 13.744], [6.481, 6.922, 9.882], [3.18, 6.597, 6.73], [3.057, 5.748, 1.237], [9.989, 1.281, 11.33], [10.165, 4.611, 13.191], [7.139, 9.554, 12.71], [3.681, 2.186, 7.093], [4.561, 4.877, 3.966], [10.042, 4.968, 9.35], [0.406, 8.91, 4.101], [6.603, 1.701, 12.78], [10.299, 8.611, 0.607], [14.107, 1.169, 6.786], [9.57, 7.125, 6.474], [2.718, 0.858, 2.535], [6.506, 5.087, 5.915], [13.488, 13.023, 3.418], [6.515, 1.907, 3.589], [7.44, 2.788, 8.772], [9.661, 13.927, 0.239], [3.538, 3.578, 11.387], [12.5, 7.358, 11.24], [2.092, 6.691, 11.43], [2.42, 12.538, 5.84], [13.905, 8.19, 0.286], [10.218, 3.369, 5.763]]}}, "structure_relaxed_by_dft": {"cubic_cell_side_angstrom": 14.129, "positions_angstrom": {"Ge": [[4.33, 7.899, 12.036], [3.973, 11.739, 0.381], [11.768, 1.458, 4.066], [10.952, 8.633, 7.936], [12.482, 1.313, 10.848], [5.843, 13.371, 8.154], [1.42, 3.811, 9.484], [11.827, 10.639, 6.709], [10.002, 13.775, 4.194], [6.034, 12.707, 1.342], [13.522, 3.538, 11.08], [1.575, 0.447, 12.898], [4.76, 12.283, 4.489], [3.716, 12.222, 8.125], [7.731, 11.18, 2.407], [11.789, 9.779, 4.41], [8.007, 9.77, 4.453], [10.349, 0.014, 7.825], [13.988, 11.464, 7.564], [11.806, 10.933, 2.243], [5.934, 8.404, 4.249], [9.981, 6.693, 2.453], [7.379, 12.294, 9.706], [4.501, 7.746, 0.543], [6.651, 12.769, 5.96], [8.687, 7.579, 11.591], [2.134, 13.517, 9.416], [2.473, 2.698, 13.709]], "Si": [[5.001, 14.104, 2.949], [8.304, 11.142, 6.398], [7.277, 13.627, 13.651], [1.683, 1.557, 8.482], [1.21, 6.262, 13.61], [7.854, 10.225, 8.523], [9.791, 12.333, 2.312], [5.378, 1.456, 8.7], [6.065, 8.695, 8.295], [13.758, 13.6, 11.812], [0.15, 12.302, 9.888], [7.893, 0.448, 5.052], [8.769, 1.591, 6.895], [4.072, 9.907, 8.678], [9.556, 13.317, 9.9], [11.594, 4.993, 11.24], [2.156, 13.294, 0.718], [2.447, 8.813, 7.434], [11.573, 3.741, 7.776], [12.944, 7.465, 8.627], [7.861, 9.255, 1.017], [12.187, 1.492, 8.407], [6.477, 7.529, 2.006], [3.295, 13.835, 11.44], [3.414, 9.713, 1.561], [9.55, 9.216, 9.776], [6.664, 12.093, 11.976], [4.349, 11.878, 12.141], [1.053, 9.733, 1.746], [4.208, 10.01, 3.787], [9.913, 8.233, 4.32], [2.384, 9.895, 5.332], [0.343, 12.008, 1.418], [0.416, 9.241, 8.475], [5.54, 7.263, 6.38], [10.288, 12.395, 6.181], [3.614, 9.987, 10.975], [4.774, 1.423, 10.995]], "Te": [[12.836, 11.984, 13.579], [7.768, 5.382, 1.995], [10.859, 2.667, 1.81], [13.526, 5.343, 7.248], [10.764, 11.24, 10.823], [12.005, 5.077, 2.7], [0.98, 10.043, 10.923], [0.009, 3.95, 13.658], [6.213, 6.935, 10.223], [3.216, 6.472, 7.117], [3.076, 5.631, 1.049], [9.887, 1.336, 11.29], [10.064, 4.862, 13.111], [7.108, 9.66, 12.723], [3.65, 2.19, 6.988], [4.495, 5.173, 3.803], [10.004, 4.977, 9.3], [0.425, 8.774, 4.079], [6.416, 1.795, 12.928], [10.232, 8.553, 0.554], [14.035, 1.243, 6.679], [9.445, 7.051, 6.499], [2.716, 0.901, 2.497], [6.385, 4.95, 5.83], [13.45, 12.908, 3.491], [6.403, 1.93, 3.666], [7.449, 2.83, 8.687], [9.745, 13.705, 0.158], [3.532, 3.611, 11.296], [12.575, 7.338, 11.145], [2.058, 6.695, 11.272], [2.417, 12.46, 5.783], [13.839, 8.181, 0.245], [10.182, 3.334, 5.657]]}}, "run_times": ["melt and quench on a learned NEP in LAMMPS, and an anneal on PET-MAD-S 1.6, 6 runs (100 atoms): 1,461 to 2,010 s each on 4 vCPUs (AMD EPYC).", "r²SCAN+rVV10 relaxation in VASP, 6 runs (100 atoms): 330 to 3,017 s each on 16 vCPUs (AMD EPYC, Intel Xeon).", "r²SCAN response to a field in VASP, 4 runs (100 atoms): 2,297 to 3,890 s each on 16 vCPUs (AMD EPYC).", "r²SCAN+rVV10 force constants in VASP, 4 runs (100 atoms): 383 to 742 s each on 16 vCPUs (AMD EPYC, Intel Xeon).", "r²SCAN+rVV10 elastic constants in VASP, 6 runs (100 atoms): 712 to 2,332 s each on 16 vCPUs (AMD EPYC, Intel Xeon).", "HSE06 levels in VASP, 4 runs (100 atoms): 147 to 205 s each on 16 vCPUs (AMD EPYC).", "r²SCAN optical spectrum in VASP, 4 runs (100 atoms): 459 to 632 s each on 16 vCPUs (AMD EPYC)."]}